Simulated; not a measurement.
{"formula": "FeGeO", "space_group": "Amm2", "property": "plasma frequency and Fermi velocity", "method": {"name": "r²SCAN", "program": "The DFT code and BoltzTraP2 26.3.1", "known_error": "In our tests on 28 metals, its plasma frequencies missed the measured ones by 13% in the median and were mostly too high, most of all in the magnets Fe and FeSn, at 1.7 and 2.6 times the measured."}, "notes": ["BoltzTraP2 interpolated the bands from 7742 irreducible k-points. The sums over the Fermi surface are at 300 K, without spin–orbit coupling. The plasma frequency is Drude's, unscreened. All electrons are taken to have one mean free path λ, which isn't calculated. Correlations that make electrons heavier are left out.", "These are the figures of the magnetic order that is given, and can change much with that order.", "The remaining notes are on the crystal's structure and ground state.", "Without a U, r²SCAN can turn an insulating oxide or halide with moments into a metal.", "r²SCAN can give a metal moments that are too large, or that the real one lacks, and can choose the wrong order."], "caution": "The crystal's structure or ground state is in some doubt; see the notes after the results.", "values": {"plasma_frequency_eV": 4.16, "rms_fermi_velocity_1e5_m_per_s": 5.81, "resistivity_times_mean_free_path_1e-16_ohm_m2": 21.6, "lowest_plasma_frequency_eV": 1.02, "highest_plasma_frequency_eV": 5.74, "resistivity_times_mean_free_path_along_best_axis_1e-16_ohm_m2": 12.7, "resistivity_times_mean_free_path_along_worst_axis_1e-16_ohm_m2": 146}, "structure": {"cell": {"a": 10.194, "b": 2.859, "c": 5.404}, "sites": [["Fe", "4c", 0.1963, 0, 0], ["Ge", "2a", 0, 0, 0.3315], ["Ge", "2b", 0.5, 0, 0.7006], ["O", "4c", 0.2894, 0, 0.6921]], "relaxed_in": "r²SCAN", "starting_structure": "a calculated one from the Alexandria database"}, "ground_state": {"method": "r²SCAN", "program": "dft", "energy_above_hull_meV_per_atom": 300, "magnetic_order": "antiferromagnetic"}, "notes_on_the_results": {"notes": ["The plasma frequency is 5.74 eV along c, 4.22 along b and 1.02 along a, with a root mean square of 4.16. On their own k-mesh, these sums have 0.26 states per eV and atom at the Fermi level.", "The resistivity times λ is 12.7 × 10⁻¹⁶ Ω m² along c, 18.8 along b and 146 along a, with a harmonic mean of 21.6.", "The remaining notes are on the crystal's structure and ground state.", "Against the structure on which the magnetic orders were first compared, the lowest one's relaxation strains the crystal by up to 3.9% and shifts atoms by up to 0.09 Å."]}, "run_times": {"this_property": ["r²SCAN single point with band energies, 21 runs (12 atoms, 768 k-points, spin-polarised): from 39 s (bands at 160 k-points) to 1.7 min (bands at 860 k-points) on 16 vCPUs (AMD EPYC), summing to 27 min.", "BoltzTraP2, band interpolation and Boltzmann transport, 4 runs (12 atoms, 12 bands): from 9 s (160 irreducible k-points) to 56 s (2,725 irreducible k-points) on 4 vCPUs (AMD EPYC), summing to 95 s.", "BoltzTraP2, band interpolation and Boltzmann transport (12 atoms, 12 bands, 7,742 irreducible k-points): 3.0 min on 32 vCPUs (AMD EPYC).", "Together these used 9.0 vCPU-hours."]}}